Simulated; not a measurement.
{"formula": "BaCoSiO4", "space_group": "P6_3", "property": "altermagnetism and spin splitting", "method": {"name": "r²SCAN+U (U = 2.3 eV on Co)", "program": "dft", "known_error": "Its classing of a given order agreed with a second analysis for all 137 antiferromagnets in our tests, and r²SCAN overstated the largest splitting by 40% in the one metal that we set against photoemission (Yang et al., arXiv:2405.12575)."}, "notes": ["These values belong to the calculated collinear order, which may well not be the real one, and another order would have others.", "A mean splitting is over a k-mesh with points where symmetry allows no splitting, which in our tests made it typically 5% too low, and can hide most of a small one.", "The remaining notes are on the crystal's structure and ground state.", "In our tests on oxides, the gap in r²SCAN with a U missed measured ones by 0.5 eV on average, and was about as often too wide as too narrow.", "r²SCAN+U can choose the wrong magnetic order, or give one to a crystal that really has none."], "caution": "Some of these results are doubtful; see the notes after them.", "values": {"is_altermagnet": true, "largest_spin_moment_within_a_sphere_μB": 2.5, "wave_type": "d", "mean_splitting_in_the_top_1_eV_of_filled_states_eV": 0.009, "mean_splitting_in_the_bottom_1_eV_of_empty_states_eV": 0.006, "largest_splitting_in_those_filled_states_eV": 0.057, "is_clearly_below_other_sorts_of_order": false, "best_other_order_less_best_altermagnet_meV_per_magnetic_atom": 0.2}, "structure": {"cell": {"a": 9.136, "c": 8.683}, "sites": [["Ba", "2a", 0, 0, 0], ["Ba", "2b", "1/3", "2/3", 0.0322], ["Ba", "2b", "1/3", "2/3", 0.538], ["Co", "6c", 0.0132, 0.3279, 0.2219], ["Si", "6c", 0.013, 0.3414, 0.8245], ["O", "6c", 0.0729, 0.3468, 1.0028], ["O", "6c", 0.0852, 0.2367, 0.7289], ["O", "6c", 0.0951, 0.5371, 0.7673], ["O", "6c", 0.1929, 0.7592, 0.3119]], "relaxed_in": "r²SCAN+U (U = 2.3 eV on Co)", "starting_structure": "a calculated one from the Materials Project"}, "ground_state": {"method": "r²SCAN+U", "program": "dft", "energy_above_hull_meV_per_atom": 17, "magnetic_order": "antiferromagnetic", "kind_of_order_is_decided_in_this_method": false}, "notes_on_the_results": {"notes": ["In the calculated order, spins are opposed in 2/3 of the Co–Co pairs at 5.09 Å and in 2/3 at 5.22 Å. The real crystal's pattern can be another.", "It is an altermagnet, of d-wave type. No translation or inversion takes one spin's atoms to the other's, but a twofold screw rotation does. So the two spins' bands are split, with a sign that changes across two surfaces through Γ. Of the orders that were searched, the best that isn't an altermagnet lies within 0.5 meV per Co of it, which is too close to rank. That compares the best order of each sort on the structure and k-points of the search's rougher runs, and so leaves out what each gains by relaxing. An order that alternates from cell to cell is no altermagnet. For each of the 7 distinct ways to double the cell, the one that is most like this order was also run, with no atom moved from this order's own relaxed structure. The lowest of those, which alternates across the (100) planes, lies within 0.5 meV per Co of it, which is too close to rank. The energy that is given for the best other order counts the lowest of the doubled cells too.", "The splittings leave out spin–orbit coupling, and are between each band and the same band of the other spin at its k-point. The largest splitting found in the top 1 eV of the filled states is 0.057 eV, between −0.99 and −0.93 eV from the valence top, at a point near k = (0.2, 0.3, 0.2). Bands are paired in order of energy, which understates a splitting where they cross. Here k is in the reciprocal axes of the conventional cell.", "The remaining notes are on the crystal's structure and ground state.", "The magnetic order is undecided, since the lowest states are too close to rank with confidence."]}, "run_times": {"this_property": ["r²SCAN+U single point, 8 runs (spin-polarised): from 98 s (42 atoms, 4×4×4 k-mesh) to 4.2 min (84 atoms, 32 k-points) on 16 vCPUs (AMD EPYC), summing to 26 min."]}}